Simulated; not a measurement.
{"material": "CaHf₀.₅Ti₀.₅O₃/SrGeO₃ on SrTiO₃(001)", "family": "junctions of perovskite oxides", "design": {"substrate": "SrTiO3", "face": "001", "first": "CaHf0.5Ti0.5O3", "second": "SrGeO3"}, "junction": "CaHf₀.₅Ti₀.₅O₃/SrGeO₃ on SrTiO₃(001)", "structure": "perovskite", "substrate": "SrTiO₃", "face": "(001)", "method": {"program": "dft", "version": "0.2.0 for most permittivities and relaxations of superlattices", "settings": "PAW at 520 eV. Each layer is relaxed in r²SCAN as a strained bulk crystal. Its band edges are those of a dielectric-dependent hybrid, which is PBE0 with its share of exact exchange set once to the inverse of the layer's electronic permittivity in r²SCAN. r²SCAN adds the shifts from a finer k-mesh and from spin–orbit coupling. The potentials at the atoms of an r²SCAN superlattice line up the two layers, whose middles are held while the interfaces relax, and the barriers are the mean of its two interfaces'."}, "check_against_measurements": {"summary": "The barrier for holes was compared with five measured junctions (Schafranek et al., 2011; Treske et al., 2015; Baniecki et al., 2017; Kim et al., 2019; Hoffmann et al., 2026), which are too few for a verdict. Two of the five are photoemission values that their authors think 0.3 and 0.4 eV too small, and two more junctions were left out since laboratories disagree. Its mean error was 0.58 eV in a value, more than the measured values' mean size of 0.34 eV, and 0.43 eV in a change between two junctions, which beats predicting no change (0.73 eV) only through one of the five. Two barriers calculated as 1.1 eV were measured as 0.16 and 0.30 eV, and one calculated as −0.54 eV as 0.15 eV. HSE06, which hadn't been chosen beforehand, did better on the same five, with 0.37 eV in a value and 0.16 eV in a change. The barrier for electrons did worse than predicting no change, with a mean error of 1.2 eV on six junctions, whose values were derived from valence offsets and gaps, or from tunnelling fits that their authors call underestimates (Kim et al., 2017 and 2019; Cho et al., 2021). Alloys and the gaps are unchecked.", "properties": {"barrier for holes": {"bar": "missed, with too few cases, an error in a change of 0.43 eV, against a bar of 0.35 and 0.73 for predicting no change, and an error in a value of 0.58 eV, against a bar of 0.17", "least_change_taken_as_resolved": "0.75 eV"}}, "failed": {"barrier for electrons": "an error in a change of 0.83 eV, against a bar of 0.13 and 0.27 for predicting no change"}}, "warnings": "An alloy is one small ordered cell, the interfaces are undoped, and the atoms don't vibrate. Whether a layer could be grown, or would relax its strain, separate or take another structure, is untested. Each bulk layer keeps a centre of inversion, so a ferroelectric is calculated unpolarised. The superlattice's free planes can polarise. In five junctions with a titanate, barring their moves in the plane changed the r²SCAN line-up by up to 0.05 eV. Relaxed in the DFT code's r²SCAN, eleven alloys' lattice constants lay from 0.1% below to 0.8% above the interpolated ones, so an alloy's strains can be out by that much. Two B cations in equal amounts are in rock-salt order, whose gap may be far from a random alloy's. The layers share an AO plane at one interface and a BO₂ plane at the other, and the barriers are the mean of the two. Those planes leave no charge even where the cations' valences differ, so any electron gas is left out.", "definitions": "The barrier for electrons is the second layer's conduction edge less the first's, and that for holes is the first's valence edge less the second's. Of the four methods, the last is the result, and the only one that the check against measurements speaks of. The substrate only sets the lattice in the plane. Strain is positive under tension, against a lattice that in an alloy is interpolated linearly between calculated ones.", "barriers_from_the_first_layer_into_the_second_eV": {"r²SCAN": {"electrons": -2.124, "holes": -0.406}, "HSE06": {"electrons": -2.514, "holes": -0.269}, "dielectric-dependent hybrid": {"electrons": -2.512, "holes": -0.221}, "that hybrid with spin–orbit coupling": {"electrons": -2.505, "holes": -0.204}}, "calculated_alignment": "straddling (type I)", "layers": [{"material": "CaHf₀.₅Ti₀.₅O₃", "is_an_ordered_model_of_an_alloy": true, "strains_along_the_cell_vectors_in_the_plane_percent": [0.05, 0.05], "principal_strains_in_the_plane_percent": [0.05, 0.05], "strain_along_the_growth_percent": -0.07, "mean_bonds_A": {"Hf–O": 2.071, "Ti–O": 1.967}, "mean_B_O_B_angles_degrees": {"in the plane": 150.6, "across the plane": 149.9}, "electronic_permittivity_r2scan": 4.76, "share_of_exact_exchange": 0.21, "orbitals_of_the_edges_r2scan": {"valence": {"O 2p": 0.987}, "conduction": {"O 2p": 0.04, "Hf 5d": 0.199, "Ti 3d": 0.759}}, "gap_eV": {"r²SCAN": 3.407, "HSE06": 4.585, "dielectric-dependent hybrid": 4.938, "that hybrid with spin–orbit coupling": 4.915}, "structure_before_relaxing_A": {"symbols": ["O", "O", "O", "O", "O", "O", "O", "O", "O", "O", "O", "O", "Hf", "Ti", "Ti", "Hf", "Ca", "Ca", "Ca", "Ca"], "cell": [[5.524, 0.0, 0.0], [0.0, 5.524, 0.0], [0.0, 0.0, 7.805455]], "positions": [[1.2429, 1.5191, -0.195133], [4.0049, 1.2429, 0.195133], [1.5191, 4.2811, -0.195133], [4.2811, 4.0049, 0.195133], [0.276204, 0.0, 1.951364], [2.485796, 2.762, 1.951364], [1.2429, 1.5191, 4.097861], [4.0049, 1.2429, 3.707595], [1.5191, 4.2811, 4.097861], [4.2811, 4.0049, 3.707595], [-0.276204, 0.0, 5.854092], [3.038204, 2.762, 5.854092], [0.0, 0.0, 0.0], [2.762, 2.762, 0.0], [0.0, 0.0, 3.902728], [2.762, 2.762, 3.902728], [2.762, 0.0, 1.951364], [0.0, 2.762, 1.951364], [2.762, 0.0, 5.854092], [0.0, 2.762, 5.854092]]}, "structure_after_relaxing_A": {"symbols": ["O", "O", "O", "O", "O", "O", "O", "O", "O", "O", "O", "O", "Hf", "Ti", "Ti", "Hf", "Ca", "Ca", "Ca", "Ca"], "cell": [[5.524, 0.0, 0.0], [0.0, 5.524, 0.0], [-0.033418, 0.0, 7.802737]], "positions": [[1.144023, 1.660977, 7.430006], [3.850827, 1.166321, 0.372572], [1.639755, 4.357679, 7.430165], [4.34656, 3.863023, 0.372731], [0.492695, 0.150277, 2.0059], [2.252596, 2.912277, 1.895469], [1.072119, 1.595679, 4.273941], [3.922732, 1.101023, 3.528638], [1.567851, 4.422977, 4.274099], [4.418464, 3.928321, 3.528796], [4.997887, -0.150277, 5.796837], [3.237987, 2.611723, 5.907268], [0.0, 0.0, 0.0], [2.762, 2.762, 0.0], [-0.016709, 0.0, 3.901368], [2.745291, 2.762, 3.901368], [2.805157, -0.238313, 1.939254], [-0.059866, 2.523687, 1.962115], [2.685426, 0.238313, 5.863483], [0.026448, 3.000313, 5.840622]]}}, {"material": "SrGeO₃", "is_an_ordered_model_of_an_alloy": false, "strains_along_the_cell_vectors_in_the_plane_percent": [2.71, 2.71], "principal_strains_in_the_plane_percent": [2.71, 2.71], "strain_along_the_growth_percent": -1.91, "mean_bonds_A": {"Ge–O": 1.927}, "mean_B_O_B_angles_degrees": {"in the plane": 174.7, "across the plane": 171.5}, "electronic_permittivity_r2scan": 4.57, "share_of_exact_exchange": 0.219, "orbitals_of_the_edges_r2scan": {"valence": {"O 2p": 0.999}, "conduction": {"O 2s": 0.176, "O 2p": 0.274, "Ge 4s": 0.545}}, "gap_eV": {"r²SCAN": 0.878, "HSE06": 1.802, "dielectric-dependent hybrid": 2.205, "that hybrid with spin–orbit coupling": 2.206}, "structure_before_relaxing_A": {"symbols": ["O", "O", "O", "O", "O", "O", "O", "O", "O", "O", "O", "O", "Ge", "Ge", "Ge", "Ge", "Sr", "Sr", "Sr", "Sr"], "cell": [[5.524, 0.0, 0.0], [0.0, 5.524, 0.0], [0.0, 0.0, 7.484738]], "positions": [[1.2429, 1.5191, -0.18711], [4.0049, 1.2429, 0.18711], [1.5191, 4.2811, -0.18711], [4.2811, 4.0049, 0.18711], [0.276213, 0.0, 1.871184], [2.485787, 2.762, 1.871184], [1.2429, 1.5191, 3.929479], [4.0049, 1.2429, 3.555259], [1.5191, 4.2811, 3.929479], [4.2811, 4.0049, 3.555259], [-0.276213, 0.0, 5.613553], [3.038213, 2.762, 5.613553], [0.0, 0.0, 0.0], [2.762, 2.762, 0.0], [0.0, 0.0, 3.742369], [2.762, 2.762, 3.742369], [2.762, 0.0, 1.871184], [0.0, 2.762, 1.871184], [2.762, 0.0, 5.613553], [0.0, 2.762, 5.613553]]}, "structure_after_relaxing_A": {"symbols": ["O", "O", "O", "O", "O", "O", "O", "O", "O", "O", "O", "O", "Ge", "Ge", "Ge", "Ge", "Sr", "Sr", "Sr", "Sr"], "cell": [[5.524, 0.0, 0.0], [0.0, 5.524, 0.0], [0.0, 0.0, 7.460785]], "positions": [[1.381008, 1.380993, 7.370577], [4.143008, 1.381007, 0.090207], [1.380992, 4.142993, 7.370577], [4.142992, 4.143007, 0.090207], [0.1378, -4e-06, 1.865196], [2.6242, 2.761996, 1.865196], [1.381008, 1.380993, 3.8206], [4.143008, 1.381007, 3.640185], [1.380992, 4.142993, 3.8206], [4.142992, 4.143007, 3.640185], [5.3862, 4e-06, 5.595589], [2.8998, 2.762004, 5.595589], [0.0, -0.0, -0.0], [2.762, 2.762, -0.0], [0.0, -0.0, 3.730392], [2.762, 2.762, 3.730392], [2.754228, 5e-06, 1.865196], [0.007772, 2.762005, 1.865196], [2.769772, -5e-06, 5.595589], [-0.007772, 2.761995, 5.595589]]}}], "superlattice": {"thicknesses_A": {"CaHf₀.₅Ti₀.₅O₃": 21.5, "SrGeO₃": 24.2}, "atoms_held": [1, 3, 6, 8, 11, 14, 17, 20, 23, 26, 29, 31, 34, 36, 39, 42, 45, 48, 51, 53, 56, 59, 63, 66, 70, 73, 76, 79, 82, 85, 89, 92, 95, 98, 102, 105, 108, 111, 115, 118], "structure_before_relaxing_A": {"symbols": ["O", "O", "O", "O", "O", "O", "O", "O", "O", "O", "O", "O", "O", "O", "O", "O", "O", "O", "O", "O", "O", "O", "O", "O", "O", "O", "O", "O", "O", "O", "O", "O", "O", "Hf", "Hf", "Hf", "Ti", "Ti", "Ti", "Ti", "Ti", "Hf", "Hf", "Hf", "Ca", "Ca", "Ca", "Ca", "Ca", "Ca", "Ca", "Ca", "Ca", "Ca", "Ca", "O", "O", "O", "O", "O", "O", "O", "O", "O", "O", "O", "O", "O", "O", "O", "O", "O", "O", "O", "O", "O", "O", "O", "O", "O", "O", "O", "O", "O", "O", "O", "O", "O", "O", "O", "O", "O", "O", "O", "Ge", "Ge", "Ge", "Ge", "Ge", "Ge", "Ge", "Ge", "Ge", "Ge", "Ge", "Ge", "Ge", "Sr", "Sr", "Sr", "Sr", "Sr", "Sr", "Sr", "Sr", "Sr", "Sr", "Sr", "Sr", "Sr"], "cell": [[5.524, 0.0, 0.0], [0.0, 5.524, 0.0], [-0.0919, 0.0, 45.705078]], "positions": [[1.085541, 1.660977, 45.332347], [1.144023, 1.660977, 7.430006], [1.110605, 1.660977, 15.232743], [3.817409, 1.166321, 8.175309], [3.783991, 1.166321, 15.978046], [1.581273, 4.357679, 45.332506], [1.639755, 4.357679, 7.430165], [1.606337, 4.357679, 15.232902], [4.313142, 3.863023, 8.175468], [4.279724, 3.863023, 15.978205], [0.492695, 0.150277, 2.0059], [0.459277, 0.150277, 9.808637], [0.425859, 0.150277, 17.611374], [2.252596, 2.912277, 1.895469], [2.219178, 2.912277, 9.698206], [2.18576, 2.912277, 17.500943], [1.072119, 1.595679, 4.273941], [1.038701, 1.595679, 12.076678], [1.005283, 1.595679, 19.879415], [3.922732, 1.101023, 3.528638], [3.889314, 1.101023, 11.331375], [3.855896, 1.101023, 19.134112], [1.567851, 4.422977, 4.274099], [1.534433, 4.422977, 12.076836], [1.501015, 4.422977, 19.879573], [4.418464, 3.928321, 3.528796], [4.385046, 3.928321, 11.331533], [4.351628, 3.928321, 19.13427], [4.997887, 5.373723, 5.796837], [4.964469, 5.373723, 13.599574], [3.237987, 2.611723, 5.907268], [3.204569, 2.611723, 13.710005], [3.171151, 2.611723, 21.512742], [-0.0, 0.0, 0.0], [5.490582, 0.0, 7.802737], [5.457164, 0.0, 15.605474], [2.728582, 2.762, 7.802737], [2.695164, 2.762, 15.605474], [5.507291, 0.0, 3.901368], [5.473873, 0.0, 11.704105], [5.440455, 0.0, 19.506842], [2.745291, 2.762, 3.901368], [2.711873, 2.762, 11.704105], [2.678455, 2.762, 19.506842], [2.805157, 5.285687, 1.939254], [2.771739, 5.285687, 9.741991], [2.738321, 5.285687, 17.544728], [5.464134, 2.523687, 1.962115], [5.430716, 2.523687, 9.764852], [5.397298, 2.523687, 17.567589], [2.685426, 0.238313, 5.863483], [2.652008, 0.238313, 13.66622], [0.026448, 3.000313, 5.840622], [-0.00697, 3.000313, 13.643359], [-0.040388, 3.000313, 21.446096], [1.289109, 1.380993, 23.232515], [1.289108, 1.380993, 30.6933], [1.289109, 1.380993, 38.154085], [4.051108, 1.381007, 23.41293], [4.051108, 1.381007, 30.873715], [4.051108, 1.381007, 38.3345], [4.143008, 1.381007, 0.090207], [1.289092, 4.142993, 23.232515], [1.289092, 4.142993, 30.6933], [1.289092, 4.142993, 38.154085], [4.051092, 4.143007, 23.41293], [4.051092, 4.143007, 30.873715], [4.051092, 4.143007, 38.3345], [4.142992, 4.143007, 0.090207], [0.045901, 5.523996, 25.187919], [0.045901, 5.523996, 32.648704], [0.045901, 5.523996, 40.109489], [2.532301, 2.761996, 25.187919], [2.532301, 2.761996, 32.648704], [2.532301, 2.761996, 40.109489], [1.289109, 1.380993, 27.143323], [1.289108, 1.380993, 34.604108], [1.289109, 1.380993, 42.064893], [4.051108, 1.381007, 26.962908], [4.051108, 1.381007, 34.423693], [4.051108, 1.381007, 41.884478], [1.289092, 4.142993, 27.143323], [1.289092, 4.142993, 34.604108], [1.289092, 4.142993, 42.064893], [4.051092, 4.143007, 26.962908], [4.051092, 4.143007, 34.423693], [4.051092, 4.143007, 41.884478], [5.2943, 4e-06, 21.457527], [5.2943, 4e-06, 28.918312], [5.2943, 4e-06, 36.379097], [5.2943, 4e-06, 43.839882], [2.8079, 2.762004, 28.918312], [2.8079, 2.762004, 36.379097], [2.8079, 2.762004, 43.839882], [5.432101, 0.0, 23.322723], [5.4321, 0.0, 30.783508], [5.432101, 0.0, 38.244293], [2.6701, 2.762, 23.322723], [2.6701, 2.762, 30.783508], [2.6701, 2.762, 38.244293], [2.762, 2.762, 0.0], [5.432101, 0.0, 27.053115], [5.432101, 0.0, 34.5139], [5.432101, 0.0, 41.974685], [2.6701, 2.762, 27.053115], [2.6701, 2.762, 34.5139], [2.6701, 2.762, 41.974685], [2.662329, 5e-06, 25.187919], [2.662328, 5e-06, 32.648704], [2.662329, 5e-06, 40.109489], [5.439873, 2.762005, 25.187919], [5.439873, 2.762005, 32.648704], [5.439873, 2.762005, 40.109489], [2.677873, 5.523995, 21.457527], [2.677873, 5.523995, 28.918312], [2.677873, 5.523995, 36.379097], [2.677872, 5.523995, 43.839882], [5.424329, 2.761995, 28.918312], [5.424329, 2.761995, 36.379097], [5.424329, 2.761995, 43.839882]]}, "structure_after_relaxing_A": {"symbols": ["O", "O", "O", "O", "O", "O", "O", "O", "O", "O", "O", "O", "O", "O", "O", "O", "O", "O", "O", "O", "O", "O", "O", "O", "O", "O", "O", "O", "O", "O", "O", "O", "O", "Hf", "Hf", "Hf", "Ti", "Ti", "Ti", "Ti", "Ti", "Hf", "Hf", "Hf", "Ca", "Ca", "Ca", "Ca", "Ca", "Ca", "Ca", "Ca", "Ca", "Ca", "Ca", "O", "O", "O", "O", "O", "O", "O", "O", "O", "O", "O", "O", "O", "O", "O", "O", "O", "O", "O", "O", "O", "O", "O", "O", "O", "O", "O", "O", "O", "O", "O", "O", "O", "O", "O", "O", "O", "O", "O", "Ge", "Ge", "Ge", "Ge", "Ge", "Ge", "Ge", "Ge", "Ge", "Ge", "Ge", "Ge", "Ge", "Sr", "Sr", "Sr", "Sr", "Sr", "Sr", "Sr", "Sr", "Sr", "Sr", "Sr", "Sr", "Sr"], "cell": [[5.524, 0.0, 0.0], [0.0, 5.524, 0.0], [-0.0919, 0.0, 45.705078]], "positions": [[1.175041, 1.589869, 45.557074], [1.144023, 1.660977, 7.430006], [1.107295, 1.657278, 15.218222], [3.817409, 1.166321, 8.175309], [3.767022, 1.156783, 15.966592], [1.496365, 4.239491, 45.558154], [1.639755, 4.357679, 7.430165], [1.600402, 4.357651, 15.243098], [4.313142, 3.863023, 8.175468], [4.278064, 3.860195, 15.989627], [0.433417, 0.127293, 2.058716], [0.459277, 0.150277, 9.808637], [0.381094, 0.180182, 17.609661], [2.321787, 2.861498, 1.92377], [2.219178, 2.912277, 9.698206], [2.193804, 2.87906, 17.488006], [1.066363, 1.590991, 4.285592], [1.038701, 1.595679, 12.076678], [0.915347, 1.672258, 19.826189], [3.899176, 1.067304, 3.572387], [3.889314, 1.101023, 11.331375], [3.818785, 1.095252, 19.205725], [1.574833, 4.418867, 4.279034], [1.534433, 4.422977, 12.076836], [1.513811, 4.463828, 19.674652], [4.441896, 3.896452, 3.569974], [4.385046, 3.928321, 11.331533], [4.315216, 3.958458, 19.214428], [4.988217, 5.364754, 5.813313], [4.964469, 5.373723, 13.599574], [3.244497, 2.604031, 5.919974], [3.204569, 2.611723, 13.710005], [2.973247, 2.779449, 21.525339], [0.012052, -0.025582, 0.082675], [5.490582, 0.0, 7.802737], [5.447033, 0.007907, 15.600554], [2.728582, 2.762, 7.802737], [2.694532, 2.75803, 15.597767], [5.483715, 0.00381, 3.943403], [5.473873, 0.0, 11.704105], [5.481403, -0.017373, 19.494105], [2.752109, 2.766396, 3.924775], [2.711873, 2.762, 11.704105], [2.634591, 2.725694, 19.480822], [2.765384, 5.321787, 1.943285], [2.771739, 5.285687, 9.741991], [2.72405, 5.277403, 17.559759], [5.476953, 2.548707, 1.961954], [5.430716, 2.523687, 9.764852], [5.384391, 2.54269, 17.616299], [2.680679, 0.240793, 5.868955], [2.652008, 0.238313, 13.66622], [0.026539, 2.999743, 5.847576], [-0.00697, 3.000313, 13.643359], [-0.106253, 2.861628, 21.607044], [1.251846, 1.415698, 23.147024], [1.289108, 1.380993, 30.6933], [1.288388, 1.381758, 38.134218], [4.059846, 1.379727, 23.456784], [4.051108, 1.381007, 30.873715], [4.054512, 1.385353, 38.329448], [3.902554, 1.27744, 0.319592], [1.295828, 4.126062, 23.195976], [1.289092, 4.142993, 30.6933], [1.286904, 4.146969, 38.130726], [4.064669, 4.14003, 23.517369], [4.051092, 4.143007, 30.873715], [4.051181, 4.150533, 38.32692], [4.212776, 3.91914, 0.3165], [0.108795, 5.549891, 25.191009], [0.045901, 5.523996, 32.648704], [0.073508, 5.523062, 40.084961], [2.492036, 2.726539, 25.19714], [2.532301, 2.761996, 32.648704], [2.505476, 2.77084, 40.086716], [1.297896, 1.379646, 27.182299], [1.289108, 1.380993, 34.604108], [1.291251, 1.392703, 42.052875], [4.05969, 1.381553, 26.961908], [4.051108, 1.381007, 34.423693], [4.054467, 1.399859, 41.80682], [1.295325, 4.141733, 27.155521], [1.289092, 4.142993, 34.604108], [1.299695, 4.147802, 42.062077], [4.054685, 4.144284, 26.941945], [4.051092, 4.143007, 34.423693], [4.043395, 4.152901, 41.815103], [5.20961, -0.121943, 21.489658], [5.286454, -0.009642, 28.919092], [5.2943, 4e-06, 36.379097], [5.237024, -0.00048, 43.742257], [2.823542, 2.77076, 28.920714], [2.8079, 2.762004, 36.379097], [2.904909, 2.741125, 43.829612], [5.418154, 0.018102, 23.319922], [5.4321, 0.0, 30.783508], [5.433717, 0.004282, 38.228114], [2.697833, 2.783011, 23.342397], [2.6701, 2.762, 30.783508], [2.667605, 2.767208, 38.238016], [2.71267, 2.745145, 0.08033], [5.444648, 0.00367, 27.05472], [5.432101, 0.0, 34.5139], [5.411433, 0.017421, 41.921694], [2.672014, 2.76122, 27.060024], [2.6701, 2.762, 34.5139], [2.686468, 2.780308, 41.961772], [2.670625, 0.006755, 25.21261], [2.662328, 5e-06, 32.648704], [2.655845, 0.009301, 40.077761], [5.451827, 2.762737, 25.205294], [5.439873, 2.762005, 32.648704], [5.446177, 2.772207, 40.076138], [2.681469, 5.570043, 21.528835], [2.683427, 5.522162, 28.926609], [2.677873, 5.523995, 36.379097], [2.662641, 5.573443, 43.757374], [5.425997, 2.764003, 28.924606], [5.424329, 2.761995, 36.379097], [5.437309, 2.793059, 43.748387]]}}, "run_times": ["r²SCAN relaxation of a strained layer in the DFT code, 4 runs (20 atoms): 21 to 80 s each on 16 vCPUs (AMD EPYC).", "r²SCAN bands and permittivity of a strained layer in the DFT code, 2 runs (20 atoms): 67 to 182 s each on 16 vCPUs (AMD EPYC, Intel Xeon).", "r²SCAN, HSE06, dielectric-dependent hybrid and spin–orbit levels of a strained layer in the DFT code, 2 runs (20 atoms): 83 to 250 s each on 16 vCPUs (AMD EPYC, Intel Xeon).", "r²SCAN relaxation of the superlattice (120 atoms): 344 s on 16 vCPUs (AMD EPYC)."]}